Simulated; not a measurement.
{"defect": "a vacancy of O", "passivant": "S", "place": "0.8 Å into the amorphous Al₂O₃ from interface 1, the Ga face, (0001), of Al₀.₂₅Ga₀.₇₅N under Al₂O₃", "stack": "Al₂O₃ on Al₀.₂₅Ga₀.₇₅N(0001)", "series": ["the passivants of one O vacancy (at O161, a vacancy of O) in a stack of Al₂O₃ on Al₀.₂₅Ga₀.₇₅N(0001), by the passivant"], "model": "The clean cell has 285 atoms and is 11.5 × 11.5 Å in the plane. It repeats 13 Å of Al₀.₂₅Ga₀.₇₅N and 11 Å of amorphous Al₂O₃, with no vacuum. The cell is a periodic stack of 13 Å of Al₀.₂₅Ga₀.₇₅N(0001), at GaN's r²SCAN lattice in the plane, and 11 Å of amorphous Al₂O₃, of about 3.2 g/cm³. The alloy's Al atoms lie at random, while its band edges are those of an ordered crystal. The channel's two faces have 12 N–Al, 10 Ga–O, 4 Al–O, 3 N–H and 1 Ga–H bonds. The film has just enough oxygen to close every shell. The learned potentials NEP89 and PET-MAD melted the film and cooled it over about 110 ps, with restraints that kept the faces' chosen bonds, the layers and a small dipole, and hindered its crystallising. It was chosen from several such quenches for a clean gap and a weak field in the channel, in r²SCAN, as Al₂O₃ on GaN(0001), whose elements were then changed. r²SCAN made and undid 24 defects in it, to let it settle, and relaxed its atoms and its period. A real interface has many local structures, and this is only one model. The disorder of so small a cell leaves a built-in field of about 0.6 V/nm in the film, in HSE06, which shifts its levels with depth. The Al₂O₃ has partly ordered, following the crystal, with its O in five planes, so it is no true glass, though its band edges are taken as the glass's.", "method": "Plane-wave PAW DFT in our DFT code, with waves that fade out about a cutoff of 510 eV and end at 561, the one k-point (¼, ¼, ¼) and 0.01 eV of Gaussian smearing. The meta-GGA r²SCAN and the screened hybrid HSE06 each relaxed all the atoms, at a fixed lattice. The learned potential PET-MAD, which knows no charge, relaxed 50 starts of the bare defect and 48 with the passivant, and proposed their forms. Rough neutral single points, and then the relaxed states' orbitals, suggested which charges could be stable with the Fermi level between about -0.3 and 5.1 eV on HSE06's scale below. No charge past ±4 was tried, nor past ±2 in a cell that differs from the clean one only by an O atom or an added H. This case is an exception, as its search went on to +6. r²SCAN relaxed the likeliest forms, and any that were built by rule, with the charge +2, +1 or 0 when bare and +6, +4, +3, +2, +1 or 0 with the passivant. In each charge that the bare defect or the passivated one held, it also relaxed any new form among the lowest two that another learned potential found from those forms and 32 or more distortions. For the bare and the passivated defect that search had two rounds, whose starts and forms are counted together, repeats included. The second had more and other distortions, and handed up to twice as many forms to r²SCAN. There were also starts with the guest bonded to nearby O atoms, as nitrite, sulfite or selenite, and with any H of its own as a proton beside it. In the end, in the model of the images, one Gaussian and its dipole were replaced, unless that gave a lower energy, by three Gaussian charges of either sign, at the defect's centre and 4 Å above and below it, which add up to its own and are fitted to the far atoms' potential. The forms were then ranked again. HSE06 relaxed the lowest of them, and further starts. Each charge's lowest state was then solved again with a free spin and a search for lower electronic states. A charge counts only if it stays at the defect, and its periodic images are removed by this study's own solution of Komsa and Pasquarello's model for layered dielectrics. The single points are only of the charges that HSE06 holds. So small a cell can't show a shallow level. A layer's band edges are calculated apart, in the same functional on a k-mesh, and lined up by the potential at its inner atoms. They are the bulk material's, and lack a thin layer's confinement, though a monolayer's are those of the lone sheet. A crystal's have r²SCAN's shift from spin–orbit coupling, which nothing else has, and a glass's lie in the tails of its bands. No energy has vibrations or temperature.", "known_errors": "Against 10 measured activation energies of H₂'s reaction with dangling bonds and of the H's loss, with zero-point terms, HSE06 was 0.35 eV off on average (16% of their size). That missed our marks, but beat predicting no change between like cases. The others' mean misses were: HISS 0.36 eV (17%), r²SCAN 0.39 eV (18%). At the Si and Ge of a channel, its barriers counted from H₂ in the gas were on average 0.33 eV too low (21%), and its energies to free an H atom 0.48 eV too high (18%). Some of the measured barriers count from H₂ dissolved in the oxide, which could move that first error by 0.1 eV (6%) either way. Those are all in Si, SiGe, SiC or SiO₂, and no other material's, passivant's or step's energy was checked. r²SCAN's anharmonic X–H stretches were on average 2.6% from 12 measured ones, some of them on free surfaces. That failed our check, as it did no better between like cases than predicting no change. Against 10 measured levels of dangling bonds at Si and SiC under SiO₂, HSE06 was 0.58 eV off on average (28% of the gap). That failed our check, as it did no better between like cases than predicting no change. On Si its +1/0 levels were on average 0.31 eV too low (28%), and its 0/−1 levels 0.13 eV too high (12%). On SiC those of a C adatom over a second-layer C, which may not be the measured centre, were 2.01 eV too high (62%). On the hollow site, which was tried afterwards, its +1/0 level was 0.43 eV too low (13%), and its 0/−1 level 0.92 eV too high (28%). Against 46 measured levels of main-group defects in bulk crystals, placed in the middle of such stacks' channels, HSE06 gave a value for 43, and was 0.13 eV off on average (7% of the gap). That missed our marks, but beat predicting no change between like cases. Against 24 measured levels of transition metals placed likewise, HSE06 was 0.18 eV off on average (13% of the gap). That passed our check. Against 9 measured levels in insulators, which are less surely assigned, HSE06 gave a value for 7, and was 0.54 eV off on average (8% of the insulator's calculated gap), mostly too low. That missed our marks, but beat predicting no change between like cases. Against 36 measured valence offsets at insulators, HSE06 was 0.73 eV off on average (36% of their size), mostly too low. That missed our marks, but beat predicting no change between like cases. HSE06's isotropic hyperfine couplings were a median of 22% from 9 measured ones. That missed our marks, but beat predicting no change between like cases. This stack's HSE06 barrier for holes from Al₀.₂₅Ga₀.₇₅N into amorphous Al₂O₃, at its (0001) face, is 0.77 eV (77%) under the median of 2 laboratories' measurements. This stack's HSE06 barrier for electrons from Al₀.₂₅Ga₀.₇₅N into amorphous Al₂O₃, at its (0001) face, is 0.64 eV (30%) under one laboratory's measurement. A 4×4 k-mesh moved r²SCAN's formation energies of seven defects by up to 0.03 eV (about 1%) in a stack on Si that is 12 Å wide, and a Si vacancy's by 0.18 eV (about 5%) in one of 11 Å. The search for forms had one round unless the method says two, and it can miss a lower one, above all in a glass. After one round, a harder search put some charge over 0.1 eV lower in r²SCAN in 18 of 70 random defects, by 0.55 eV on average (19% of those formation energies) and up to 1.3. After two, a third round did so in 8 of 50 others, by 0.47 eV on average (23% of those formation energies) and up to 1.0. A state with fewer than two unpaired electrons had our DFT code's light search for lower electronic states, and its standard one lowered none of 180 such states. In 139 defects, VASP's r²SCAN levels on the same structures differed by 0.02 eV on average (0.8% of the first layer's HSE06 gap). In 73 cases drawn at random, a wider search from another seed found a passivated form over 0.1 eV lower in r²SCAN for 21, by up to 3.44 eV (74% of its binding energy). In 69 cases, VASP's r²SCAN binding energy on the same structures differed by 0.03 eV on average (0.5%).", "notes": ["In HSE06's charge +6 the passivant has left the vacancy's neighbours, and bonds only to O164, O246 and O160. That charge's energies and levels are those of the open vacancy with the passivant beside it.", "In HSE06's charge +5 the passivant has left the vacancy's neighbours, and bonds only to O164 and O246. That charge's energies and levels are those of the open vacancy with the passivant beside it.", "Bare: In r²SCAN charge +2 lies 0.22 eV lower, by its relaxation alone, once the defect has moved to a site nearby, which isn't counted here.", "Bare: No vacancy was annealed. An ionic glass can close up around an ionised one, so charge +2 may reach lower forms, which would raise its levels. In two bulk cells of amorphous IGZO, anneals gained 0.5 to 0.9 eV, though much of that may have been the glass's own ageing.", "Bare: The defect may have further levels in its own layer's wider gap, since a charge whose orbital lies in the bands of Al₀.₂₅Ga₀.₇₅N can't be kept on it here.", "With the passivant: In HSE06 these atoms have left their sites in the clean stack, by up to 1.7 Å: in charge +4, +3 and +2, S286. The energies and levels of such a charge include that rearrangement.", "With the passivant: In HSE06's charge +6, +5, +4 and +3 the stack has rebonded well beyond the defect, and an atom over 5 Å away has moved by over 1 Å. Its energy and levels include that rearrangement.", "With the passivant: The defect may have further levels in its own layer's wider gap, since a charge whose orbital lies in the bands of Al₀.₂₅Ga₀.₇₅N can't be kept on it here.", "With the passivant: A level within about 1 eV of an edge of amorphous Al₂O₃ may be that of a carrier which the glass traps by itself, beside the defect.", "With the passivant: At a level outside the gap of Al₀.₂₅Ga₀.₇₅N, one of the two charges would in time give its carrier to those bands. It stays at the defect here, since this thin cell's gap is wider or its own atoms hold it."], "conventions": "Edges, levels and orbitals count from each functional's own valence edge of Al₀.₂₅Ga₀.₇₅N, where that layer comes nearest to the bare defect. A built-in field makes that edge vary with depth, which moves any energy that changes the charge. A binding energy is what it takes to remove the passivant, and a reaction energy is negative where passivation gives energy off. A solid element has its r²SCAN structure, a dense k-mesh, and no spin unless it's Cr, Mn, Fe, Co or Ni. An energy at an edge or at mid-gap has the Fermi level there in Al₀.₂₅Ga₀.₇₅N, and each defect in its lowest held charge. Atoms keep their numbers in the clean stack, added ones follow those, and z runs across the layers. Each near atom is at its periodic image nearest the defect, so a bond may cross the cell's edge. An IAO charge is an atom's charge in our DFT code's intrinsic atomic orbitals.", "band_edges_eV": {"HSE06": {"Al₀.₂₅Ga₀.₇₅N": {"valence": 0.0, "conduction": 3.71}, "amorphous Al₂O₃": {"valence": -0.29, "conduction": 5.15}}, "HISS": {"Al₀.₂₅Ga₀.₇₅N": {"valence": 0.0, "conduction": 4.6}, "amorphous Al₂O₃": {"valence": -0.5, "conduction": 6.0}}, "TASK": {"Al₀.₂₅Ga₀.₇₅N": {"valence": 0.0, "conduction": 3.67}, "amorphous Al₂O₃": {"valence": -0.14, "conduction": 5.98}}, "r²SCAN": {"Al₀.₂₅Ga₀.₇₅N": {"valence": 0.0, "conduction": 2.89}, "amorphous Al₂O₃": {"valence": -0.03, "conduction": 4.34}}, "G₀W₀ from HSE06, in the bulk crystal, on HSE06's scale, with no like correction to the defect's levels": {"known_error": "G₀W₀'s edges aren't shown to be better than the hybrids'. It has no vertex terms or vibrations, its gap of Si is 1.41 eV, or 26% over the 1.12 measured at room temperature, and a start from r²SCAN made seven crystals' gaps 6 to 15% narrower.", "Al₀.₂₅Ga₀.₇₅N": {"valence": -0.83, "conduction": 3.65}}}, "binding_energy_eV": {"against a free S atom": {"with both in charge +2": {"HSE06": 1.42, "HISS": 1.38, "r²SCAN": 1.57}, "with both in charge +1": {"HSE06": 2.18, "HISS": 2.17, "r²SCAN": 2.43}, "with both in charge 0": {"HSE06": 3.51, "HISS": 3.71, "r²SCAN": 3.65}, "at the valence edge": {"r²SCAN": 1.57}, "at mid-gap": {"HSE06": 2.61, "HISS": 2.65, "r²SCAN": 3.16}, "at the conduction edge": {"HSE06": 3.51, "HISS": 3.71, "r²SCAN": 3.65}}}, "reaction_energy_at_mid-gap_eV": {"exchanging atoms with orthorhombic S₈": {"HSE06": 0.24, "HISS": 0.04, "r²SCAN": -0.21}, "from H₂S, giving off H₂": {"HSE06": 0.66, "HISS": 0.54, "r²SCAN": 0.07}}, "effect on the gap of Al₀.₂₅Ga₀.₇₅N": {"bare, it has a deep level in the gap; with the passivant, it has a deep level in the gap, but in charge +6 the passivant has left the vacancy, though the search didn't reach charge +8, which may be lower": ["HSE06", "HISS"], "bare, it has a deep level in the gap; with the passivant, it has a deep level in the gap, though the search didn't reach charge +8, which may be lower": ["TASK", "r²SCAN"]}, "lowest_held_charges_as_the_Fermi_level_rises_through_that_gap": {"bare": {"HSE06": ["+2", "0"], "HISS": ["+2", "0"], "TASK": ["+2", "0"], "r²SCAN": ["+2", "+1", "0"]}, "passivated": {"HSE06": ["+6", "+4", "+2", "0"], "HISS": ["+6", "+4", "+2", "0"], "TASK": ["+4", "+2", "0"], "r²SCAN": ["+2", "0"]}}, "charge_transition_levels_eV": {"bare": {"+2/+1, which are never the lowest together in HSE06": {"HSE06": 2.33, "HISS": 2.83, "TASK": 1.84, "r²SCAN": 1.67}, "+2/0": {"HSE06": 2.31, "HISS": 2.82, "TASK": 1.8, "r²SCAN": 1.69}, "+1/0, which are never the lowest together in HSE06": {"HSE06": 2.29, "HISS": 2.82, "TASK": 1.77, "r²SCAN": 1.71}}, "passivated": {"+6/+5, which are never the lowest together in HSE06": {"HSE06": 0.6, "HISS": 1.01, "TASK": -0.02}, "+6/+4": {"HSE06": 0.02, "HISS": 0.41, "TASK": -0.56}, "+5/+4, which are never the lowest together in HSE06": {"HSE06": -0.56, "HISS": -0.18, "TASK": -1.11}, "+4/+2": {"HSE06": 0.72, "HISS": 1.15, "TASK": 0.12}, "+2/+1, which are never the lowest together in HSE06": {"HSE06": 1.56, "HISS": 2.04, "TASK": 0.77, "r²SCAN": 0.81}, "+2/0": {"HSE06": 1.26, "HISS": 1.66, "TASK": 0.52, "r²SCAN": 0.65}, "+1/0, which are never the lowest together in HSE06": {"HSE06": 0.96, "HISS": 1.29, "TASK": 0.26, "r²SCAN": 0.5}}}, "agreement_of_the_functionals": {"spread_of_the_binding_energy_at_mid-gap": "0.55 eV, or 21% of HSE06's binding energy", "all_give_the_reaction_with_the_elements_one_sign": false}, "bare_at_mid-gap_in_HSE06": [{"charge": "+2", "net_spin_moment_mu_B": 0, "atoms": [{"atom": "Al211", "bonds_angstrom": {"O165": 1.707, "O164": 1.753, "O267": 1.778, "O232": 1.833}, "bond_angles_degrees": [94.3, 101.4, 103.7, 105.8, 113.2, 132.5], "iao_charge": 1.31, "iao_charge_in_the_clean_stack": 1.29}, {"atom": "Ga146", "bonds_angstrom": {"N128": 1.87, "N131": 1.874, "N132": 1.898}, "bond_angles_degrees": [116.3, 119.2, 120.3], "iao_charge": 0.93, "iao_charge_in_the_clean_stack": 0.94}, {"atom": "Al200", "bonds_angstrom": {"O278": 1.769, "O157": 1.824, "O162": 1.827, "O177": 1.872, "O232": 1.991}, "iao_charge": 1.33, "iao_charge_in_the_clean_stack": 1.29}], "distances_across_the_defect_angstrom": {"Al211–Al200": 3.42, "Al211–Ga146": 3.78, "Ga146–Al200": 3.86}, "largest_move_of_a_host_atom_angstrom": {"within 5 Å": 0.38, "beyond": 0.27}, "localised_orbitals": [{"eV": 3.45, "spin": "both", "filling": 0.0, "share_on_the_near_atoms": 0.59, "largest_shares": {"Ga146": 0.19, "N132": 0.08, "Al211": 0.05, "O164": 0.04}}], "included_correction_for_periodic_images_eV": 0.54}], "passivated_in_HSE06": [{"charge": "+6", "net_spin_moment_mu_B": 0, "atoms": [{"atom": "S286", "bonds_angstrom": {"O164": 1.527, "O246": 1.531, "O160": 1.554}, "bond_angles_degrees": [97.4, 101.4, 108.3], "iao_charge": 1.75}, {"atom": "O155", "bonds_angstrom": {"Al279": 1.775, "Ga140": 1.931, "Al228": 1.965}, "bond_angles_degrees": [113.6, 118.5, 124.6], "iao_charge": -0.83, "iao_charge_in_the_clean_stack": -0.85}, {"atom": "Al213", "bonds_angstrom": {"O152": 1.752, "O212": 1.78, "O238": 1.784, "O181": 1.804}, "bond_angles_degrees": [89.9, 105.8, 107.6, 110.1, 110.3, 130.5], "iao_charge": 1.35, "iao_charge_in_the_clean_stack": 1.33}, {"atom": "O160", "bonds_angstrom": {"S286": 1.554, "Al199": 2.041, "Ga145": 2.123}, "bond_angles_degrees": [110.1, 114.1, 124.7], "iao_charge": -0.74, "iao_charge_in_the_clean_stack": -0.83}, {"atom": "Al279", "bonds_angstrom": {"O180": 1.761, "O155": 1.775, "O238": 1.799, "O156": 1.865}, "bond_angles_degrees": [89.3, 104.9, 105.8, 107.4, 110.6, 133.8], "iao_charge": 1.34, "iao_charge_in_the_clean_stack": 1.33}, {"atom": "O164", "bonds_angstrom": {"S286": 1.527, "Ga149": 2.051, "Al189": 2.275}, "bond_angles_degrees": [87.4, 111.2, 160.1], "iao_charge": -0.74, "iao_charge_in_the_clean_stack": -0.84}, {"atom": "Al211", "bonds_angstrom": {"O165": 1.751, "O232": 1.81, "O176": 1.854, "O267": 1.891, "O185": 2.018}, "iao_charge": 1.31, "iao_charge_in_the_clean_stack": 1.29}, {"atom": "Al173", "bonds_angstrom": {"O265": 1.777, "O221": 1.811, "O172": 1.832, "O201": 1.856, "O243": 2.111}, "iao_charge": 1.32, "iao_charge_in_the_clean_stack": 1.31}], "new_bonds_angstrom": {"O155–Al228": 1.96, "H159–Al199": 1.89, "O160–S286": 1.55, "O164–S286": 1.53, "Al173–O243": 2.11, "O176–Al211": 1.85, "O180–Al199": 1.97, "O181–Al213": 1.8, "O185–Al211": 2.02, "Al204–O266": 1.77, "O246–S286": 1.53, "Al253–O284": 1.78}, "broken_bonds_angstrom": {"O155–Al213": 2.8, "O160–Al279": 2.73, "O164–Al211": 3.33, "Al173–O263": 3.0, "O176–Al275": 2.62, "O177–Al200": 2.98, "Al204–O232": 3.26, "Al209–O233": 2.75, "Al226–O260": 2.7, "Al231–O284": 3.23, "Al244–O266": 2.89, "O246–Al253": 3.15, "O246–Al255": 2.45}, "largest_move_of_a_host_atom_angstrom": {"within 5 Å": 1.36, "beyond": 1.1}, "included_correction_for_periodic_images_eV": 4.44}, {"charge": "+5", "net_spin_moment_mu_B": 1, "atoms": [{"atom": "S286", "bonds_angstrom": {"O164": 1.541, "O246": 1.559}, "bond_angles_degrees": [96.1], "iao_charge": 1.29}, {"atom": "O155", "bonds_angstrom": {"Al279": 1.826, "Ga140": 1.934, "Al228": 1.951}, "bond_angles_degrees": [112.1, 114.2, 129.3], "iao_charge": -0.82, "iao_charge_in_the_clean_stack": -0.85}, {"atom": "Al213", "bonds_angstrom": {"O152": 1.765, "O238": 1.775, "O181": 1.797, "O212": 1.806}, "bond_angles_degrees": [88.0, 105.1, 107.1, 108.2, 111.5, 131.4], "iao_charge": 1.34, "iao_charge_in_the_clean_stack": 1.33}, {"atom": "O164", "bonds_angstrom": {"S286": 1.541, "Al189": 1.984, "Ga149": 2.274}, "bond_angles_degrees": [94.0, 114.2, 150.9], "iao_charge": -0.67, "iao_charge_in_the_clean_stack": -0.84}, {"atom": "Al211", "bonds_angstrom": {"O165": 1.748, "O232": 1.807, "O176": 1.831, "O267": 1.924, "O185": 2.058}, "iao_charge": 1.3, "iao_charge_in_the_clean_stack": 1.29}, {"atom": "Al173", "bonds_angstrom": {"O265": 1.778, "O221": 1.813, "O172": 1.823, "O201": 1.835, "O243": 2.218}, "iao_charge": 1.33, "iao_charge_in_the_clean_stack": 1.31}, {"atom": "O263", "bonds_angstrom": {"Al252": 1.75, "Al248": 1.768}, "bond_angles_degrees": [145.8], "iao_charge": -0.91, "iao_charge_in_the_clean_stack": -0.89}, {"atom": "O176", "bonds_angstrom": {"Al186": 1.783, "Al204": 1.798, "Al211": 1.831}, "bond_angles_degrees": [93.9, 112.6, 146.7], "iao_charge": -0.88, "iao_charge_in_the_clean_stack": -0.89}], "new_bonds_angstrom": {"O155–Al228": 1.95, "O164–S286": 1.54, "Al173–O243": 2.22, "O176–Al211": 1.83, "O181–Al213": 1.8, "O185–Al211": 2.06, "Al204–O266": 1.78, "O246–S286": 1.56, "Al253–O284": 1.81}, "broken_bonds_angstrom": {"O155–Al213": 2.71, "O164–Al211": 3.41, "Al173–O263": 2.92, "O176–Al275": 2.71, "O177–Al200": 2.93, "O181–Al209": 2.66, "Al204–O232": 3.23, "Al226–O260": 2.77, "Al231–O284": 3.22, "Al244–O266": 2.9, "O246–Al253": 3.23}, "largest_move_of_a_host_atom_angstrom": {"within 5 Å": 1.45, "beyond": 1.15}, "hirshfeld_spins": {"S286": 0.53, "O164": 0.15, "O246": 0.13}, "hyperfine_couplings_MHz": [{"atom": "S286", "isotope": "S-33", "isotropic": 55.8, "principal_values": [-20.0, -13.7, 201.3]}, {"atom": "O164", "isotope": "O-17", "isotropic": -18.1, "principal_values": [-74.1, 9.8, 9.9]}, {"atom": "O246", "isotope": "O-17", "isotropic": -19.3, "principal_values": [-68.7, 5.0, 5.9]}, {"atom": "O160", "isotope": "O-17", "isotropic": -28.0, "principal_values": [-55.5, -14.3, -14.2]}], "localised_orbitals": [{"eV": 0.28, "spin": "down", "filling": 0.0, "share_on_the_near_atoms": 0.94, "largest_shares": {"S286": 0.53, "O164": 0.14, "O246": 0.12}}, {"eV": 2.84, "spin": "up", "filling": 0.0, "share_on_the_near_atoms": 0.8, "largest_shares": {"S286": 0.4, "O246": 0.12, "N131": 0.07, "Ga146": 0.07}}, {"eV": 3.04, "spin": "down", "filling": 0.0, "share_on_the_near_atoms": 0.72, "largest_shares": {"S286": 0.35, "O246": 0.1, "Ga146": 0.07, "N131": 0.07}}], "included_correction_for_periodic_images_eV": 3.23}, {"charge": "+4", "net_spin_moment_mu_B": 0, "atoms": [{"atom": "S286", "bonds_angstrom": {"O164": 1.635, "O246": 1.642, "Ga146": 2.626}, "bond_angles_degrees": [89.9, 103.5, 136.9], "iao_charge": 0.9}, {"atom": "O155", "bonds_angstrom": {"Al279": 1.833, "Al228": 1.932, "Ga140": 1.94}, "bond_angles_degrees": [111.7, 112.3, 129.7], "iao_charge": -0.82, "iao_charge_in_the_clean_stack": -0.85}, {"atom": "Al213", "bonds_angstrom": {"O152": 1.765, "O238": 1.769, "O181": 1.804, "O212": 1.809}, "bond_angles_degrees": [87.8, 104.7, 106.6, 108.2, 111.9, 131.7], "iao_charge": 1.34, "iao_charge_in_the_clean_stack": 1.33}, {"atom": "O164", "bonds_angstrom": {"S286": 1.635, "Al189": 1.949, "Ga149": 2.064}, "bond_angles_degrees": [93.0, 114.8, 151.1], "iao_charge": -0.69, "iao_charge_in_the_clean_stack": -0.84}, {"atom": "Al211", "bonds_angstrom": {"O165": 1.751, "O232": 1.834, "O176": 1.908, "O267": 1.964, "O185": 2.055, "O246": 2.066}, "iao_charge": 1.3, "iao_charge_in_the_clean_stack": 1.29}, {"atom": "Al173", "bonds_angstrom": {"O265": 1.78, "O221": 1.812, "O172": 1.823, "O201": 1.825, "O243": 2.262}, "iao_charge": 1.33, "iao_charge_in_the_clean_stack": 1.31}, {"atom": "O263", "bonds_angstrom": {"Al252": 1.754, "Al248": 1.766}, "bond_angles_degrees": [146.4], "iao_charge": -0.92, "iao_charge_in_the_clean_stack": -0.89}, {"atom": "O176", "bonds_angstrom": {"Al186": 1.785, "Al204": 1.79, "Al211": 1.908}, "bond_angles_degrees": [93.0, 111.1, 149.0], "iao_charge": -0.88, "iao_charge_in_the_clean_stack": -0.89}], "new_bonds_angstrom": {"Ga146–S286": 2.63, "O155–Al228": 1.93, "O164–S286": 1.64, "Al173–O243": 2.26, "O176–Al211": 1.91, "O181–Al213": 1.8, "O185–Al211": 2.05, "Al204–O266": 1.8, "Al211–O246": 2.07, "O246–S286": 1.64, "Al253–O284": 1.82}, "broken_bonds_angstrom": {"O155–Al213": 2.66, "O164–Al211": 3.35, "Al173–O263": 2.9, "O176–Al275": 2.65, "O177–Al200": 2.99, "O181–Al209": 2.65, "Al204–O232": 3.13, "Al226–O260": 2.76, "Al231–O284": 3.21, "Al244–O266": 2.9, "O246–Al253": 3.55}, "largest_move_of_a_host_atom_angstrom": {"within 5 Å": 1.36, "beyond": 1.11}, "localised_orbitals": [{"eV": 3.15, "spin": "both", "filling": 0.0, "share_on_the_near_atoms": 0.83, "largest_shares": {"S286": 0.45, "O246": 0.11, "O164": 0.07}}], "included_correction_for_periodic_images_eV": 2.02}, {"charge": "+3", "net_spin_moment_mu_B": 1, "atoms": [{"atom": "S286", "bonds_angstrom": {"O164": 1.646, "Ga146": 2.356}, "bond_angles_degrees": [106.2], "iao_charge": 0.59}, {"atom": "O155", "bonds_angstrom": {"Al279": 1.833, "Ga140": 1.92, "Al228": 1.928}, "bond_angles_degrees": [112.8, 113.0, 129.6], "iao_charge": -0.83, "iao_charge_in_the_clean_stack": -0.85}, {"atom": "Al213", "bonds_angstrom": {"O238": 1.752, "O152": 1.764, "O181": 1.802, "O212": 1.804}, "bond_angles_degrees": [88.4, 106.2, 109.4, 111.0, 111.1, 127.1], "iao_charge": 1.34, "iao_charge_in_the_clean_stack": 1.33}, {"atom": "O164", "bonds_angstrom": {"S286": 1.646, "Al189": 1.988, "Ga149": 2.122}, "bond_angles_degrees": [101.9, 111.5, 146.5], "iao_charge": -0.67, "iao_charge_in_the_clean_stack": -0.84}, {"atom": "Al211", "bonds_angstrom": {"O165": 1.807, "O232": 1.854, "O185": 1.936, "O267": 1.944, "O246": 1.953, "O176": 2.243}, "iao_charge": 1.3, "iao_charge_in_the_clean_stack": 1.29}, {"atom": "Al173", "bonds_angstrom": {"O265": 1.787, "O201": 1.791, "O221": 1.822, "O172": 1.822}, "bond_angles_degrees": [99.5, 102.0, 108.0, 108.4, 115.6, 121.0], "iao_charge": 1.33, "iao_charge_in_the_clean_stack": 1.31}, {"atom": "O263", "bonds_angstrom": {"Al252": 1.755, "Al248": 1.768}, "bond_angles_degrees": [146.7], "iao_charge": -0.92, "iao_charge_in_the_clean_stack": -0.89}, {"atom": "O177", "bonds_angstrom": {"Al214": 1.754, "Al255": 1.775, "Al283": 2.111}, "bond_angles_degrees": [107.1, 122.8, 130.0], "iao_charge": -0.9, "iao_charge_in_the_clean_stack": -0.92}], "new_bonds_angstrom": {"Ga146–S286": 2.36, "O155–Al228": 1.93, "O164–S286": 1.65, "O176–Al211": 2.24, "O177–Al283": 2.11, "O181–Al213": 1.8, "O185–Al211": 1.94, "Al204–O266": 1.84, "Al211–O246": 1.95, "Al253–O284": 1.82}, "broken_bonds_angstrom": {"O155–Al213": 2.75, "O164–Al211": 3.14, "Al173–O263": 2.78, "O177–Al200": 3.31, "O181–Al209": 2.61, "O185–Al255": 2.46, "Al204–O232": 3.44, "Al226–O260": 2.67, "Al231–O284": 3.12, "Al244–O266": 2.76, "O246–Al253": 3.22}, "largest_move_of_a_host_atom_angstrom": {"within 5 Å": 1.3, "beyond": 1.2}, "hirshfeld_spins": {"S286": 0.56, "O246": 0.17}, "hyperfine_couplings_MHz": [{"atom": "S286", "isotope": "S-33", "isotropic": 49.1, "principal_values": [-25.1, -22.2, 194.5]}, {"atom": "O246", "isotope": "O-17", "isotropic": -60.7, "principal_values": [-121.9, -30.3, -29.9]}, {"atom": "Ga146", "isotope": "Ga-69", "isotropic": -55.0, "principal_values": [-62.1, -60.4, -42.6]}, {"atom": "O164", "isotope": "O-17", "isotropic": -4.1, "principal_values": [-24.1, 4.6, 7.3]}], "localised_orbitals": [{"eV": -0.67, "spin": "down", "filling": 1.0, "share_on_the_near_atoms": 0.61, "largest_shares": {"S286": 0.3, "O164": 0.08, "O160": 0.06, "H159": 0.05}}, {"eV": -0.55, "spin": "up", "filling": 1.0, "share_on_the_near_atoms": 0.81, "largest_shares": {"S286": 0.39, "O246": 0.17, "N131": 0.14}}, {"eV": 1.77, "spin": "down", "filling": 0.0, "share_on_the_near_atoms": 0.92, "largest_shares": {"S286": 0.53, "O246": 0.15}}], "included_correction_for_periodic_images_eV": 1.08}, {"charge": "+2", "net_spin_moment_mu_B": 0, "atoms": [{"atom": "S286", "bonds_angstrom": {"O164": 1.722, "Al211": 2.233, "Ga146": 2.326}, "bond_angles_degrees": [60.4, 102.6, 106.2], "iao_charge": 0.3}], "new_bonds_angstrom": {"Ga146–S286": 2.33, "O164–S286": 1.72, "Al211–S286": 2.23}, "largest_move_of_a_host_atom_angstrom": {"within 5 Å": 0.36, "beyond": 0.2}, "localised_orbitals": [{"eV": 3.44, "spin": "both", "filling": 0.0, "share_on_the_near_atoms": 0.78, "largest_shares": {"S286": 0.33, "O164": 0.18, "Ga149": 0.06}}], "included_correction_for_periodic_images_eV": 0.49}, {"charge": "+1", "net_spin_moment_mu_B": 1, "atoms": [{"atom": "S286", "bonds_angstrom": {"Ga146": 2.221, "Al211": 2.243}, "bond_angles_degrees": [106.1], "iao_charge": -0.03}, {"atom": "O164", "bonds_angstrom": {"Al211": 1.899, "Ga149": 1.956, "Al189": 1.98}, "bond_angles_degrees": [83.2, 121.2, 153.4], "iao_charge": -0.75, "iao_charge_in_the_clean_stack": -0.84}], "new_bonds_angstrom": {"Ga146–S286": 2.22, "Al211–S286": 2.24}, "largest_move_of_a_host_atom_angstrom": {"within 5 Å": 0.26, "beyond": 0.15}, "hirshfeld_spins": {"S286": 0.49, "O164": 0.26}, "hyperfine_couplings_MHz": [{"atom": "O164", "isotope": "O-17", "isotropic": -82.4, "principal_values": [-175.3, -36.2, -35.5]}, {"atom": "S286", "isotope": "S-33", "isotropic": 25.7, "principal_values": [-37.4, -36.5, 150.9]}, {"atom": "O177", "isotope": "O-17", "isotropic": -17.7, "principal_values": [-42.5, -5.5, -5.2]}, {"atom": "O157", "isotope": "O-17", "isotropic": -10.8, "principal_values": [-24.6, -4.0, -3.8]}], "localised_orbitals": [{"eV": -0.13, "spin": "up", "filling": 1.0, "share_on_the_near_atoms": 0.87, "largest_shares": {"S286": 0.41, "O164": 0.17, "O177": 0.1, "N131": 0.06}}, {"eV": 2.12, "spin": "down", "filling": 0.0, "share_on_the_near_atoms": 0.93, "largest_shares": {"S286": 0.47, "O164": 0.23}}], "included_correction_for_periodic_images_eV": 0.12}, {"charge": "0", "net_spin_moment_mu_B": 0, "atoms": [{"atom": "S286", "bonds_angstrom": {"Ga146": 2.148, "Al211": 2.194, "Al200": 2.317}, "bond_angles_degrees": [93.3, 109.2, 110.4], "iao_charge": -0.28}], "new_bonds_angstrom": {"Ga146–S286": 2.15, "Al200–S286": 2.32, "Al211–S286": 2.19}, "largest_move_of_a_host_atom_angstrom": {"within 5 Å": 0.24, "beyond": 0.07}, "localised_orbitals": [{"eV": 0.06, "spin": "both", "filling": 1.0, "share_on_the_near_atoms": 0.85, "largest_shares": {"S286": 0.44, "N132": 0.1}}, {"eV": 0.21, "spin": "both", "filling": 1.0, "share_on_the_near_atoms": 0.87, "largest_shares": {"S286": 0.35, "O177": 0.13, "O164": 0.12, "O157": 0.07}}], "included_correction_for_periodic_images_eV": 0.0, "near_atoms_angstrom": {"S286": [0.0, 0.0, 0.0], "Ga146": [-0.02, 0.1, -2.15], "Al211": [1.84, 0.94, 0.75], "Al200": [-1.37, 1.64, 0.9], "O232": [0.41, 1.88, 1.88], "O177": [-1.6, 0.12, 2.17], "O164": [2.71, -0.6, 0.12], "Al214": [-2.58, -0.67, 0.92], "O156": [-1.98, -2.03, -0.13], "O157": [-2.78, 0.79, -0.08], "O246": [0.97, -0.85, 2.74], "N131": [1.33, -1.23, -2.57], "Al255": [-0.04, 0.55, 3.14], "N128": [-1.82, -0.46, -2.61], "N132": [0.39, 1.97, -2.51], "O162": [-1.26, 3.19, -0.14], "O160": [0.78, -3.35, -0.16]}}], "higher_forms_with_the_passivant": {"charge +6": {"HSE06": [{"eV_higher": 2.04, "net_spin_moment_mu_B": 0, "new_bonds_angstrom": {"O160–S286": 1.51, "O164–S286": 1.55, "Al173–O243": 2.01, "O180–Al199": 1.87, "Al231–O263": 1.8, "O246–S286": 1.53, "Al253–O284": 1.76}, "broken_bonds_angstrom": {"O160–Al279": 3.03, "O164–Al189": 2.93, "O171–Al231": 3.09, "Al173–O263": 3.08, "O180–Al253": 2.68, "Al209–O233": 3.15, "Al226–O260": 2.61, "Al231–O284": 3.75, "O246–Al253": 3.14, "O246–Al255": 2.6, "O267–Al275": 2.61}}]}, "charge +2": {"r²SCAN": [{"eV_higher": 0.3, "net_spin_moment_mu_B": 0, "new_bonds_angstrom": {"Ga146–S286": 2.32, "O162–Al211": 1.81, "O164–S286": 1.69, "Al211–S286": 2.3, "O212–Al228": 1.81, "Al214–O238": 2.05}, "broken_bonds_angstrom": {"O162–Al228": 3.09, "O164–Al211": 3.1, "Al200–O232": 2.61, "Al211–O267": 3.24, "O212–Al230": 2.51, "O238–Al279": 2.3}}]}, "charge +1": {"r²SCAN": [{"eV_higher": 0.36, "net_spin_moment_mu_B": 1, "new_bonds_angstrom": {"Ga146–S286": 2.17, "Al200–S286": 2.28, "Al211–S286": 2.23}}]}}, "charges_tried_and_not_held_with_the_passivant": {"r²SCAN": {"+4": "a hole lay in the stack's own filled states, wholly or in part", "+3": "the charge or a change of bonds went elsewhere in the stack"}}, "run_times": ["r²SCAN relaxation in our DFT code, 18 runs (284 to 285 atoms): 55 to 295 s each on 16 vCPUs (AMD EPYC, Intel Xeon).", "search of the defect's forms with the learned potential PET-MAD, 4 runs (284 to 285 atoms): 166 to 293 s each on 16 vCPUs (AMD EPYC, Intel Xeon).", "r²SCAN single point with a search for lower states in our DFT code, 4 runs (284 to 285 atoms): 111 to 298 s each on 16 vCPUs (AMD EPYC, Intel Xeon).", "r²SCAN rough single points on the proposed forms in our DFT code, 6 runs (284 to 285 atoms): 82 to 166 s each on 16 vCPUs (AMD EPYC, AMD EPYC 9755, Intel Xeon, Intel Xeon 6975P-C).", "relaxations with a learned potential, and not DFT, 12 runs (284 to 285 atoms): 7 to 19 s each on one shared H100.", "HSE06 relaxation in our DFT code (285 atoms): 322 s on 16 vCPUs (AMD EPYC).", "HSE06 single point with a search for lower states in our DFT code, 4 runs (284 to 285 atoms): 33 to 48 s each on one H200.", "HSE06 relaxation in our DFT code, 3 runs (284 atoms): 13 to 21 s each on one H200.", "r²SCAN relaxation in our DFT code, 30 runs (285 atoms): 11 to 45 s each on one H100.", "r²SCAN single point with a search for lower states in our DFT code, 3 runs (285 atoms): 13 to 16 s each on one H100.", "HSE06 relaxation in our DFT code, 8 runs (285 atoms): 16 to 70 s each on one H100.", "HSE06 single point with a search for lower states in our DFT code, 7 runs (285 atoms): 36 to 76 s each on one H100.", "HISS single point with a search for lower states in our DFT code, 4 runs (284 to 285 atoms): 49 to 76 s each on one H200.", "TASK single point with a search for lower states in our DFT code, 4 runs (284 to 285 atoms): 140 to 397 s each on 16 vCPUs (AMD EPYC, Intel Xeon).", "HISS single point with a search for lower states in our DFT code, 7 runs (285 atoms): 52 to 82 s each on one H100.", "TASK single point with a search for lower states in our DFT code, 7 runs (285 atoms): 13 to 23 s each on one H100."]}